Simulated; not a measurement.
{"formula": "BiNi2InO6", "space_group": "R3", "property": "Bader charges", "method": {"name": "r²SCAN+U (U = 2.4 eV on Ni), with Bader's analysis of the density", "program": "our DFT code", "known_error": "In our tests on over 100 crystals, our DFT code's and VASP's mean charges of an element differed by 0.01 e in the median, and by about 0.3 e at most, in perchlorates, where our DFT code's match a calculation with all the electrons."}, "notes": ["A Bader charge is not an oxidation state: in a salt it's usually smaller, and in an alloy it also counts how the atoms share the space.", "Our own script averages the atoms' charges, and gives any maximum of the density on a bond between two like atoms of a non-metal or metalloid to those atoms.", "The values leave out spin–orbit coupling.", "The remaining notes are on the crystal's structure and ground state.", "In our tests on oxides of divalent Mn or Ni, the gap in r²SCAN with a U was mostly too narrow, by up to 1.8 eV.", "r²SCAN+U can choose the wrong magnetic order, or give one to a crystal that really has none."], "values": {"mean_charges_e": {"Bi": 2.53, "Ni": 1.33, "In": 1.98, "O": -1.19}, "mean_basin_volumes_Å3": {"Bi": 13.2, "Ni": 8.9, "In": 11.9, "O": 12.2}}, "structure": {"cell": {"a": 5.318, "c": 14.183}, "sites": [["Bi", "3a", 0, 0, 0], ["Ni", "3a", 0, 0, 0.2054], ["Ni", "3a", 0, 0, 0.7039], ["In", "3a", 0, 0, 0.494], ["O", "9b", 0.0382, 0.3579, 0.2731], ["O", "9b", 0.0477, 0.688, 0.7716]], "relaxed_in": "r²SCAN+U (U = 2.4 eV on Ni)", "starting_structure": "a calculated one from the Alexandria database"}, "ground_state": {"method": "r²SCAN+U", "program": "our DFT code", "energy_above_hull_meV_per_atom": 0, "magnetic_order": "ferrimagnetic"}, "notes_on_the_results": {"notes": ["The remaining notes are on the crystal's structure and ground state.", "Its opposed Ni moments are equal, as in an antiferromagnet, and it counts as ferrimagnetic only because no symmetry relates their sites."]}, "run_times": {"this_property": ["Our DFT code, r²SCAN+U single point with Bader charges (10 atoms, 7×7×7 k-mesh, spin-polarised): 71 s on 4 vCPUs (AMD EPYC)."]}}